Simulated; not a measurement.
{"property": "adsorption energy", "adsorbate": "ZrCp(NMe2)3", "adsorbate_name": "(cyclopentadienyl)tris(dimethylamido)zirconium", "adsorbate_formula": "C11H23N3Zr", "surface": "TiN(111), with a full layer of O in the places of the next N, and H on one O in three", "series": ["Adsorption of compounds of Zr on TiN(111), with a full layer of O in the places of the next N, and H on one O in three, changing the ligands", "Adsorption of ZrCp(NMe2)3 on the metals, nitrides and oxides that meet in selective deposition, changing the surface", "Adsorption of ZrCp(NMe2)3 on TiN(111), changing how the surface is ended"], "definition": "The energy of the slab with one adsorbate, less those of the relaxed clean slab and the free adsorbate, so that a negative one means binding. It has no zero-point, thermal or spin–orbit term.", "method": "Plane-wave PAW DFT, with a dipole correction and Gaussian smearing of 0.2 eV, extrapolated to none. r²SCAN+rVV10 relaxed the slabs at a cutoff of 570 eV with a shifted 2×2 mesh, and their energies are single points with a shifted 3×3 mesh. rev-vdW-DF2 and vdW-DF2 each relaxed the lowest structure and its references again, with no search of its own (so a looser form may be lower in it) and with the slab scaled to its own lattice, at 510 eV (570 for vdW-DF2). The free adsorbate is in a box, at Γ with 0.01 eV of smearing, relaxed from a conformer that the learned potential OrbMol chose. The DFT code's cutoffs are the middle of a smooth edge, and its single points have its search for lower electronic states. The slab's runs have no spin.", "slab": "The slab was cut from the bulk crystal, with 7 atomic layers, of which 4 are Ti. The lowest 3 are held at the bulk's places. A held layer of O covers its back. Its pattern was then repeated in a wider cell. Its cell has 84 Ti, 63 N, 42 O and 7 H, and one adsorbate on one side, which is 0.62 per nm².", "search": "The learned potential PET-MAD with D3 and another learned potential proposed poses from 240 starts and 48 further moves. DFT took a few steps in 25 trials, and went on to relax 8. The search was for the whole molecule, and didn't look for its reactions, whose products may lie much lower. A further search with PET-MAD, from 80 more starts, let the molecule's ligands slip on its metal, and DFT's trials include its best whole poses. Starts were put in contact, so a barrier may lie between the gas and a structure here.", "known_errors": "This sort of face wasn't checked against measurements. On others r²SCAN+rVV10 mostly bound small adsorbates too strongly, with mean errors of 23% for atoms, radicals and CO on bare metals, 31% for other molecules there and 41% on bare conducting compounds. Against the RPA on its own structures, on Cu, Ru, Mo and TiN, r²SCAN+rVV10 bound molecules more strongly by 0.42 eV on average (44%, in 38 cases), and atoms and radicals by 0.45 eV (12%, in 17). rev-vdW-DF2 did so by 21% and 13%. In 70 random cases, two searches that were at least as thorough as this one differed by over 0.05 eV in five (by up to 1.2 eV, or about 50%), and in a sixth only one of them found a minimum with the molecule whole. So a lower structure is missed in a few per cent or more. In 25 cases, 1.3 to 2 times the area moved the energy by 0.02 eV on average (1%), and 0.19 at most. On ten metallic faces two more held layers moved CO's and O's energies by 0.06 eV on average (2%), and by 0.13 at most.", "notes": ["The full, ordered layer is an idealised ending."], "adsorption_energy_eV": {"r²SCAN+rVV10": -0.99, "rev-vdW-DF2": null, "vdW-DF2": -1.07}, "why_null": {"rev-vdW-DF2": "It didn't keep this form in that functional. It has become C11H24N3Zr (with H from the slab, with no bond to the surface). Within the slab 1 O–H bond opened."}, "agreement": "The 2 functionals agree on the sign. They span 0.08 eV, or 8% of r²SCAN+rVV10's value.", "lower_product_from_another_start": {"about": "So in r²SCAN+rVV10 the whole adsorbate is at best metastable. The barrier to this wasn't calculated and may be high, and other products may lie lower.", "binding": "It has become C11H24N3Zr (with H from the slab, with no bond to the surface). Within the slab 1 O–H bond opened.", "energy_from_the_same_zero_eV": {"r²SCAN+rVV10": -1.97, "rev-vdW-DF2": -1.73, "vdW-DF2": -1.62}}, "log10_of_the_desorption_rate_per_s": {"about": "Only an estimate, which takes the binding energy for the barrier. Its prefactor of 1e16 per second is assumed, and could be off by two or three powers of ten. Each 0.1 eV of error in the energy is about another, and r²SCAN+rVV10 mostly binds too strongly, so the true rate is probably higher, and may lie outside the range. A reaction may come first.", "150 °C": {"r²SCAN+rVV10": 4, "range_over_the_functionals": [3, 4]}, "300 °C": {"r²SCAN+rVV10": 7, "range_over_the_functionals": [7, 7]}}, "in_r²SCAN+rVV10": {"geometry": {"about": "A bond here is a distance within 0.4 Å of the sum of two covalent radii, or 0.3 Å with H.", "binding": "No atom of it is within bonding distance of the surface, and it has no ordinary hydrogen bond.", "pair_that_comes_nearest_to_a_bond_ang": {"adsorbate C to surface H": 2.32}, "height_of_its_lowest_C_over_the_outermost_O_ang": 2.82, "its_most_changed_bonds_free_and_adsorbed_ang": {"Zr–C": [[2.536, 2.588], [2.567, 2.603], [2.585, 2.607], [2.561, 2.577]], "Zr–N": [[2.073, 2.06], [2.061, 2.07], [2.061, 2.056]], "C–C": [[1.409, 1.42], [1.418, 1.414], [1.411, 1.413], [1.417, 1.415]]}, "largest_move_in_the_slab_but_for_H_ang": {"O": 0.01}, "shortest_distance_to_its_periodic_images_ang": 6.84}, "parts_of_the_energy_eV": {"straining_the_slab": 0.01, "straining_the_adsorbate": 0.06, "joining_the_two_in_those_shapes": -1.06}, "rVV10's_term_within_the_whole_eV": -0.65, "bader_charges_e": {"net_on_the_adsorbate's_atoms": 0.03}, "dipole_of_the_free_adsorbate_debye": 0.41, "work_function_clean_and_covered_eV": [3.53, 3.51], "structure": {"about": "In Å, from the slab's nearest atom, with z along the outward normal.", "cell_ang": [[13.688, 0.0, 0.0], [-6.844, 11.855, 0.0], [0.0, 0.0, 34.0]], "adsorbate": ["Zr -1.39 1.20 3.35", "C -2.49 2.96 1.82", "C -2.48 3.55 3.10", "C -3.34 2.81 3.93", "C -3.91 1.77 3.17", "C -3.38 1.85 1.86", "H -1.89 3.25 0.97", "H -1.89 4.41 3.40", "H -3.54 3.01 4.98", "H -4.61 1.02 3.52", "H -3.59 1.19 1.03", "C 1.41 0.61 2.14", "N 0.40 1.63 2.40", "C 0.93 2.94 2.08", "H 1.79 0.68 1.11", "H 2.28 0.74 2.81", "H 1.01 -0.39 2.31", "H 1.26 2.98 1.04", "H 1.80 3.19 2.71", "H 0.17 3.72 2.25", "C -1.38 -1.90 4.05", "N -1.57 -0.84 3.08", "C -1.90 -1.37 1.78", "H -2.29 -2.51 4.16", "H -0.57 -2.58 3.73", "H -1.11 -1.49 5.02", "H -1.09 -2.00 1.38", "H -2.80 -2.00 1.79", "H -2.08 -0.58 1.05", "C 0.45 1.70 5.89", "N -0.81 1.27 5.32", "C -1.79 1.00 6.35", "H 0.87 0.94 6.56", "H 0.33 2.63 6.48", "H 1.17 1.89 5.09", "H -1.45 0.21 7.04", "H -2.01 1.88 6.97", "H -2.74 0.65 5.92"], "nearest_atoms_of_the_slab": ["H 0.00 0.00 0.00", "H -3.89 3.31 0.00", "H 0.98 5.01 -0.01", "O -0.97 2.77 -1.09", "O -2.93 0.51 -1.08", "O 1.96 2.21 -1.09", "O -1.96 -2.31 -1.09", "H -4.88 -1.76 -0.01", "O 2.94 -0.61 -1.08", "O -3.91 3.33 -0.97", "O 0.00 -0.04 -0.97", "O 0.98 5.03 -0.97", "O -5.86 1.07 -1.08", "O -1.95 5.59 -1.08", "Ti -1.70 -0.64 -2.11", "O 0.98 -2.87 -1.08", "Ti -2.55 2.16 -2.11", "H -0.97 -5.14 -0.01", "H 4.89 1.64 -0.01", "Ti 2.34 3.85 -2.11", "O -4.88 -1.75 -0.97", "Ti -4.55 0.03 -2.11", "Ti -0.73 4.44 -2.10", "Ti 0.34 1.72 -2.11", "Ti 3.18 1.05 -2.10", "O 3.91 4.46 -1.08", "Ti 1.36 -1.23 -2.10", "Ti -0.63 -3.36 -2.10"]}}, "as_the_other_functionals_relaxed_it": {"vdW-DF2": {"lattice_longer_by_percent": 2.5, "binding": "No atom of it is within bonding distance of the surface. It accepts 1 hydrogen bond.", "distance_from_its_Zr_to_H_ang": 3.29}}, "orbital_levels_from_the_vacuum_eV": {"about": "An empty level within 1.2 eV of the vacuum is left out.", "r²SCAN+rVV10": {"free_adsorbate": {"highest_filled": -4.51}}}, "runs_below": "They are those on the slab with its adsorbate, and any that ran out of memory. The references' had like inputs, and are left out with their warnings. The first steps were stopped after six on purpose, which the DFT code can call a failure.", "run_times": ["run in the DFT code that needed more memory, 3 runs: 65 to 652 s each on 8 vCPUs (AMD EPYC, Intel Xeon).", "relaxations with a learned potential, and not DFT (234 atoms): 76 s on one shared H100.", "search for poses with the learned potential PET-MAD-S 1.6.0 and D3, 2 runs (234 atoms): 3,066 to 3,402 s each on 16 vCPUs (AMD EPYC, Intel Xeon).", "r²SCAN+rVV10 first steps from several poses in the DFT code, 7 runs (234 atoms): 1,548 to 6,490 s each on 16 vCPUs (AMD EPYC, Intel Xeon).", "r²SCAN+rVV10 relaxation, 8 runs (234 atoms): 1,432 to 6,026 s each on 16 vCPUs (AMD EPYC, Intel Xeon).", "r²SCAN+rVV10 single point, 2 runs (234 atoms): 581 to 2,911 s each on 32 vCPUs (AMD EPYC, Intel Xeon).", "rev-vdW-DF2 relaxation, 2 runs (234 atoms): 1,459 to 3,081 s each on 16 vCPUs (AMD EPYC).", "rev-vdW-DF2 single point, 2 runs (234 atoms): 141 to 144 s each on 32 vCPUs (AMD EPYC).", "vdW-DF2 relaxation, 2 runs (234 atoms): 1,557 to 2,259 s each on 16 vCPUs (AMD EPYC, Intel Xeon).", "vdW-DF2 single point, 2 runs (234 atoms): 205 to 236 s each on 32 vCPUs (AMD EPYC)."]}